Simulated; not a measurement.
{"formula": "GeOF2", "space_group": "Pnna", "property": "refractive index and optical absorption", "method": {"name": "r²SCAN+rVV10 by independent particles, moved to HSE06's gap, without excitons, local fields, phonons or spin–orbit coupling", "program": "dft", "known_error": "In our tests on 54 crystals with direct gaps over 1.2 eV, it missed the refractive index measured below the gap by 3% on average, while Abbe numbers were about a quarter too high, and absorption near the edge was often only half the measured."}, "notes": ["Local fields would lower the index and the absorption most for light polarised perpendicular to its chains.", "The onsets share the error of HSE06's gap. In our tests on 19 crystals other than halides to which it gave over 6 eV, HSE06 missed the measured gap, mostly an edge of absorption, by 0.65 eV on average, and was usually too narrow.", "The remaining notes are on the crystal's structure and ground state.", "The gap of a halide in r²SCAN+rVV10 is typically 25 to 35% too narrow, by our tests."], "caution": "The crystal's structure or ground state is in some doubt; see the notes after the results.", "structure": {"cell": {"a": 4.256, "b": 4.55, "c": 11.732}, "sites": [["Ge", "4c", 0.25, 0, 0.1655], ["O", "4d", 0.0433, 0.25, 0.25], ["F", "8e", -0.0048, 0.6994, 0.4148]], "relaxed_in": "r²SCAN+rVV10", "starting_structure": "a calculated one from the Alexandria database"}, "values": {"refractive_index_at_long_wavelengths": 1.5, "electronic_permittivity": 2.26, "refractive_index_at_589_nm": 1.51, "refractive_index_at_589_nm_by_polarisation": {"along a": 1.51, "along b": 1.52, "along c": 1.5}, "birefringence_at_long_wavelengths": 0.02, "birefringence_at_589_nm": 0.021, "abbe_number": 66, "onset_of_direct_absorption_at_1_per_μm_eV": 6.38, "onset_above_band_gap_eV": 0.19, "onset_of_direct_absorption_at_10_per_μm_eV": 7.07, "direct_absorption_at_589_nm_per_μm": 0, "efficiency_of_an_ideal_solar_cell_0.5_μm_thick_by_direct_absorption_percent": 0.0}, "ground_state": {"method": "r²SCAN+rVV10", "program": "dft", "energy_above_hull_meV_per_atom": 91, "magnetic_order": "none"}, "notes_on_the_results": {"notes": ["Every transition is moved up by 1.37 eV, which makes the least direct gap 6.19 eV, as in HSE06. That is also its band gap.", "The transition across r²SCAN+rVV10's least direct gap, at Γ, is weak: its Kane energy 2|p|²/m is 0.49 eV, as a mean over polarisations (0.00 along a, 1.5 along b and 0.00 along c). That is summed over the 2 transitions within about 0.03 eV of the lowest. The first transition at that point whose mean Kane energy is 1 eV or more lies 0.48 eV higher.", "Some polarisation reaches 1 per μm at 6.24 eV, and at 6.89 eV all of them do, a spread of 0.64 eV. By axis, it is first reached at 6.67 eV along a, 6.24 eV along b and 6.89 eV along c.", "Up to 13 eV, the mean ε₂, smoothed, has peaks of 1.1 at 8.4 eV and 2.0 at 12.0 eV.", "The remaining notes are on the crystal's structure and ground state.", "Another structure of this formula, one from our own calculations in space group P2_1/c, whose strongest bonds, judged by their lengths, form layers, lies 82 meV per atom below the crystal."]}, "run_times": {"this_property": ["HSE06 single point with band energies (16 atoms, 24 k-points, bands at 6 k-points): 17 s on 16 vCPUs (AMD EPYC).", "r²SCAN+rVV10 single point with independent-particle optics, 2 runs (16 atoms, 72 k-points): 20 s (1 k-point for the optics, 31 empty bands) and 3.3 min (49 empty bands) on 4 vCPUs (AMD EPYC).", "Together these used 19 vCPU-minutes."]}}